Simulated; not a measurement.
{"step": "Cu(Me-amd)* → Cu* + Me-amd*", "abbreviations": {"Me-amd": "N,N'-dimethylacetamidinate, C4H9N2"}, "face": "Cu(111)", "about": "Part of a network of reactions for the thermal atomic layer deposition of Cu on itself. The slab was cut from the crystal at rev-vdW-DF2's lattice (a = 3.608 Å), and is 6.2 Å thick, with its lowest 50% of atoms held. In rev-vdW-DF2's tests of this slab with Cl, CO and an adatom, a finer k-mesh than the energies' moved an energy of adsorption by up to 0.02 eV (1.4%), a wider cell (where the site was the same) by 0.03 eV (2.2%), and more held layers by 0.04 eV (3.0%), where the percentages are of those energies' mean size.", "method": "Plane-wave PAW DFT in our DFT code. rev-vdW-DF2 made the structures and vibrations, from starts that learned potentials proposed, and r²SCAN+rVV10, optB88-vdW and RPBE are single points on those structures. optB88-vdW is close kin to rev-vdW-DF2, so their agreement shows little, and RPBE has no dispersion, so it binds large fragments too weakly. A star marks what is adsorbed. Each fragment is alone in its cell on a clean face, where a film that grows is crowded and rough. Energies are electronic, with no zero-point energy unless they say so. The slab is Cu64, with its lowest 32 atoms held, in a cell of 0.90 nm² by 25 Å, with a dipole correction. Its k-mesh is 2×2 shifted for structures and 4×4 shifted for energies, which are extrapolated from a Gaussian smearing of 0.2 eV. Each energy had a search for lower electronic states. rev-vdW-DF2's also tested for a magnet, and the other methods have spin only where it found one. Wavenumbers are with the slab held still, so by the reduced mass the stretch of a bond to one of its atoms is too low, by up to about half where that atom is much the lighter. Reactants and products are each at their lowest found, and apart, from runs that aren't among those timed here. For a metal complex that any cycle doses, a whole silane, H2, O2, O3 and N2O, that is only among the forms in which it lands from the gas. Free molecules and solids were relaxed in rev-vdW-DF2 too, in cells and meshes of their own, and each method has one cutoff for them and the slab. Atoms count as bonded within 1.22 times the sum of their covalent radii plus 0.1 Å, and hollows of different stacking aren't told apart.", "search": "The learned potential PET-MAD began 32 scans, and refined the lowest, which it also tried at 24 other places. Another learned potential climbed from 32 copies of the lowest tops. DFT tried 2 of the lowest paths, and a lower one may exist. Moves between sites and conformers are taken to be faster than the step. One calculator jumped between all these structures, which is the likely cause of any warning on its trajectory's energy.", "known_errors": ["Against 15 barriers of small molecules on Ru, Rh, Ir and NiAl, derived from measurements (three are those of functionals that match molecular beams, one of them RPBE), the mean absolute error was 0.41 eV (46% of the mean size) in rev-vdW-DF2, 0.50 (55%) in r²SCAN+rVV10, 0.35 (39%) in optB88-vdW and 0.16 (18%) in RPBE. On average rev-vdW-DF2 put the 7 from the gas 0.56 eV (77%) too low, the 5 splittings on the surface 0.29 eV (31%) too low and the 3 recombinations 0.28 eV (22%) too high. In rev-vdW-DF2, 29 differences between them of over 0.2 eV (0.87 on average) were 58% off, and 86% had the right sign. So rev-vdW-DF2 missed our pass mark (0.2 eV and 25%, with differences under 50% off and 85% right in sign). RPBE met it. Trends between faces are barely tested. No measured case had a halogen, a precursor or a large ligand, or was on Mo or a silicide.", "In all 26 whole reactions that were checked against tabulated enthalpies (of metal halides, carbonyls and RuO₄), all four methods put the way from the gaseous precursor to the film too far uphill, by a mean 1.6 to 1.9 eV a molecule (47% to 57% of the mean size). Their spread doesn't show this error, and how it's shared among the steps is unknown.", "A random 162 steps were searched again on PET-MAD alone, about three times as hard and from another seed. In rev-vdW-DF2 its top was over 0.1 eV lower (about 14% of a typical barrier) in 24, and that much higher in 11. Only 10 of the lower ones were converged saddles that lead to the products, and those were at most 0.5 eV lower.", "As a test of the program alone, VASP made r²SCAN+rVV10 single points on the same structures for 1099 steps of smaller fragments without spin. Its barriers differed from our DFT code's by a mean 0.004 eV (0.6% of their mean size), and by at most 0.03."], "outcome": "The top is a saddle that was converged on DFT's forces, with a negative curvature along its mode. DFT relaxations from its two sides gave the structures before and after it. Those could stop at 0.05 eV/Å, so either may be a shelf and no true minimum.", "top_above_the_reactants_eV": {"rev-vdW-DF2": 0.15, "r²SCAN+rVV10": 0.2, "optB88-vdW": 0.13, "RPBE": 0.13, "range": "0.07 eV, 46% of their mean size (0.07 eV without RPBE)"}, "top_above_the_free_molecule_eV": {"rev-vdW-DF2": -2.85, "r²SCAN+rVV10": -3.41, "optB88-vdW": -2.96, "RPBE": -1.34, "range": "2.07 eV, 78% of their mean size (0.56 eV without RPBE)", "signs": "agree"}, "reaction_energy_eV": {"rev-vdW-DF2": 0.08, "r²SCAN+rVV10": 0.14, "optB88-vdW": 0.07, "RPBE": -0.04, "range": "0.18 eV, of values near zero (0.07 eV without RPBE)", "signs": "differ, but only by RPBE's"}, "rates": {"about": "By transition-state theory, at kT/h over the highest in free energy of the top and the two sides, with no tunnelling, diffusion or count of equivalent paths. Where two fragments meet, a constant is per site, and is to be multiplied by both coverages. The adsorbate's atoms vibrate harmonically on a rigid slab, with imaginary modes and those under 50 cm⁻¹ raised to that, which understates the entropy of what is loosely bound.", "°C": [200, 300, 400], "forward": {"rev-vdW-DF2_zero_point_change_to_the_top_eV": -0.02, "rev-vdW-DF2_prefactor_over_the_top_at_300_°C_per_s": "4.7e+12", "log10_rate_constant_per_s": {"rev-vdW-DF2": [11.3, 11.5, 11.7], "r²SCAN+rVV10": [10.7, 11.0, 11.3], "optB88-vdW": [11.4, 11.6, 11.8], "RPBE": [11.5, 11.7, 11.9], "range": [0.8, 0.7, 0.6], "range_without_RPBE": [0.7, 0.6, 0.5]}}, "backward": {"rev-vdW-DF2_zero_point_change_to_the_top_eV": 0.0, "rev-vdW-DF2_prefactor_over_the_top_at_300_°C_per_s": "8.2e+11", "log10_rate_constant_per_s": {"rev-vdW-DF2": [11.2, 11.3, 11.4], "r²SCAN+rVV10": [11.2, 11.3, 11.4], "optB88-vdW": [11.3, 11.4, 11.5], "RPBE": [10.1, 10.5, 10.7], "range": [1.2, 0.9, 0.8], "range_without_RPBE": [0.1, 0.1, 0.1]}}, "from_the_gas": {"about": "Of an ideal gas that is trapped at every collision, and then either leaves or takes this step, on 15 sites a nm².", "collisions_per_site_and_s_at_10_Pa": [6600.0, 6000.0, 5600.0], "log10_chance_per_collision": {"rev-vdW-DF2": [0.0, 0.0, 0.0], "r²SCAN+rVV10": [0.0, 0.0, 0.0], "optB88-vdW": [0.0, 0.0, 0.0], "RPBE": [0.0, 0.0, 0.0], "range": [0.0, 0.0, 0.0], "range_without_RPBE": [0.0, 0.0, 0.0]}}}, "in_rev-vdW-DF2": {"apart": {"Cu(Me-amd)*": "Cu to 4 Cu; N to 1 Cu (×2)", "Cu*": "Cu to 3 Cu", "Me-amd*": "N to 1 Cu (×2)"}, "along_the_path": {"before": {"eV_against_the_top_on_the_structures_mesh": -0.16, "parting_Cu1–N6_Å": 2.03, "bonded": "Cu to 4 Cu; N to 1 Cu (×2)"}, "top": {"eV_against_the_top_on_the_structures_mesh": 0.0, "parting_Cu1–N6_Å": 2.87, "bonded": "Cu to 3 Cu; N to 1 Cu (×2)"}, "after": {"eV_against_the_top_on_the_structures_mesh": -0.01, "parting_Cu1–N6_Å": 3.27, "bonded": "Cu to 3 Cu; N to 1 Cu (×2)"}}, "at_the_top": {"bonds_to_the_slab_Å": {"Cu1–Cu(s)": [2.37, 2.38, 2.39], "N6–Cu(s)": [1.99], "N12–Cu(s)": [1.97]}, "own_bonds_Å": {"C2–N6": 1.46, "N6–C7": 1.34, "C7–C8": 1.51, "C7–N12": 1.33, "N12–C13": 1.46}, "bader_charge_e": -0.44, "bader_charges_e": {"Cu1": 0.03, "C2": 0.33, "N6": -1.1, "C7": 1.01, "C8": 0.01, "N12": -1.11, "C13": 0.33}, "work_function_eV": {"clean": 5.02, "with_it": 3.74}, "d_band_centre_of_the_bonded_atoms_when_clean_eV": -2.44, "largest_move_of_a_slab_atom_Å": 0.17, "wavenumbers_cm-1": "28 53 71 87 91 96 113 174 180 188 213 221 236 264 354 421 523 555 603 805 955 1002 1021 1065 1081 1097 1124 1137 1345 1364 1371 1403 1410 1422 1428 1431 1440 1457 1487 2873 2882 2931 2932 2948 2949 2952 3008 3075", "structure_Å": "Cu1 0.00 0.00 1.82; C2 -2.07 -2.45 2.91; H3 -1.34 -3.01 2.30; H4 -1.56 -2.17 3.85; H5 -2.89 -3.15 3.15; N6 -2.54 -1.30 2.15; C7 -3.25 -0.36 2.80; C8 -3.46 -0.50 4.29; H9 -4.21 0.20 4.67; H10 -2.52 -0.32 4.83; H11 -3.79 -1.52 4.53; N12 -3.77 0.67 2.13; C13 -4.42 1.74 2.88; H14 -4.60 2.60 2.21; H15 -5.41 1.44 3.28; H16 -3.80 2.12 3.71; Cu(s) 1.35 0.82 0.02; Cu(s) 0.09 -1.45 -0.05; Cu(s) -1.21 0.85 -0.04; Cu(s) -2.48 -1.42 0.17; Cu(s) -3.78 0.82 0.16"}}, "doubts": ["Some of these results are doubtful; see the notes after them."], "notes_on_the_results": {"doubts": ["On a rigid slab the saddle has no imaginary mode, so its lowest one is left out of the rates."]}, "run_times": ["a search for a fragment's poses with the learned potential PET-MAD (80 atoms): 1,323 s on 16 vCPUs (AMD EPYC).", "a search for a step's saddles with the learned potential PET-MAD (80 atoms): 915 s on 16 vCPUs (AMD EPYC).", "rev-vdW-DF2 search for a saddle and its ends in our DFT code, with the learned potential PET-MAD choosing the steps, 2 runs (80 atoms): 695 to 1,490 s each on 16 vCPUs (Intel Xeon).", "rev-vdW-DF2 relaxation of a slab in our DFT code (64 atoms): 33 s on 16 vCPUs (AMD EPYC).", "rev-vdW-DF2 single point on a slab in our DFT code, with a search for lower electronic states, 3 runs (64 to 80 atoms): 22 to 461 s each on 16 vCPUs (AMD EPYC).", "r²SCAN+rVV10 single point on a slab in our DFT code, with a search for lower electronic states, 2 runs (64 to 80 atoms): 210 to 350 s each on 16 vCPUs (AMD EPYC, Intel Xeon).", "optB88-vdW single point on a slab in our DFT code, with a search for lower electronic states, 2 runs (64 to 80 atoms): 73 to 133 s each on 16 vCPUs (Intel Xeon).", "RPBE single point on a slab in our DFT code, with a search for lower electronic states, 2 runs (64 to 80 atoms): 50 to 105 s each on 16 vCPUs (AMD EPYC, Intel Xeon).", "searches for saddles and their ends with a learned potential, and not DFT (80 atoms): 11 s on one shared H100.", "rev-vdW-DF2 force constants of an adsorbate by finite differences in our DFT code, 3 runs (80 atoms): 457 to 839 s each on 16 vCPUs (AMD EPYC)."]}